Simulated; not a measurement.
{"formula": "Sr2Mg2Zn", "space_group": "C2/c", "property": "electric field gradients and quadrupole couplings", "method": {"name": "r²SCAN", "program": "dft", "known_error": "In our tests on 74 crystals, 83 quadrupole couplings of various elements lay typically 10% from the measured ones, and within 25% four times in five, though small ones can be far off."}, "notes": ["The gradients are for atoms at rest. Vzz is the tensor's principal value of largest size. A coupling is the size of eQVzz/h, for the isotope's tabulated quadrupole moment Q (Stone, IAEA, INDC(NDS)-0833, 2021)."], "caution": "Some of these results are doubtful; see the notes after them.", "values": {"sites": {"Sr": {"Vzz_1e21_V_per_m2": -1.08, "asymmetry": 0.8, "isotope": "87Sr", "quadrupole_coupling_size_MHz": 8.0, "highest_NQR_line_MHz": 1.26}, "Mg": {"Vzz_1e21_V_per_m2": -0.65, "asymmetry": 0.9, "isotope": "25Mg", "quadrupole_coupling_size_MHz": 3.1, "highest_NQR_line_MHz": 0.834}, "Zn": {"Vzz_1e21_V_per_m2": -1.75, "asymmetry": 0.03, "Vzz_axis": "at 67° to its shortest bond (to Mg)", "isotope": "67Zn", "quadrupole_coupling_size_MHz": 5.17, "highest_NQR_line_MHz": 1.55}}}, "structure": {"cell": {"a": 11.757, "b": 7.173, "c": 7.921, "beta": 109.02}, "sites": [["Sr", "8f", 0.1634, 0.0845, 0.1431], ["Mg", "8f", 0.0894, 0.3843, 0.456], ["Zn", "4e", 0, 0.7126, 0.25]], "relaxed_in": "r²SCAN", "starting_structure": "a calculated one from the Alexandria database"}, "ground_state": {"method": "r²SCAN", "program": "dft", "energy_above_hull_meV_per_atom": 57, "magnetic_order": "none"}, "notes_on_the_results": {"notes": ["At Sr and Mg, a coarser mesh of k-points may change the gradient by up to a quarter, or by 0.04 × 10²¹ V/m² where it is small.", "Where the asymmetry is near 1, Vzz's sign and axis say little."]}, "run_times": {"this_property": ["r²SCAN single point with electric field gradients, 2 runs (10 atoms): 26 s (648 k-points) and 40 s (1,296 k-points) on 16 vCPUs (AMD EPYC)."]}}